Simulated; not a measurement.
{"property": "formation energy and charge levels of a defect in a 2D semiconductor or insulator", "host": "monolayer MoSSe (Janus 2H)", "formula": "MoSSe", "defect": "an adatom of Hf on the Se face", "symbol": "Hf_ad", "series": ["Adatoms on the Se face, in monolayer MoSSe, with what is put in changing", "Monolayers with Hf as an adatom, with the host changing"], "method": "Plane-wave PAW DFT in our DFT code, on a free-standing monolayer that repeats only in its plane, with no symmetry and no vibrations. r²SCAN+rVV10 made 124 rough relaxations in a cell of 48 sites at one k-point, from different sites, remade bonds, random moves and net spins, and from the lowest neutral shapes among 120 relaxations in a learned potential. The search had no starts from the learned potential PET-MAD. In 3,051 other cases its starts gave a neutral form over 0.1 eV (4% of a typical gap) below the other first starts' in 1.0%, and such a form of another defect in 2.4%. That test covered only neutral states. r²SCAN+rVV10 relaxed the lowest few at each charge in the main cell of 108 sites at Γ, and HSE06, which has no dispersion here, relaxed the lowest few of those, and each charge's shape at the next. r²SCAN+rVV10 also tried HSE06's lowest. rev-vdW-DF2 relaxed only r²SCAN+rVV10's lowest, or failing that HSE06's. Each of these three functionals has its own lattice, which is held. Forces were brought under 0.025 eV/Å. The charges from −2 to +2 were tried. The screened hybrid is a single point on HSE06's structure. It is r²SCAN with a share of exact exchange that follows the sheet's calculated screening, from 6% at short range to 100% at long range. Spin–orbit coupling is only in the values that name it, which are single points with any moment along the normal. Each listed charge's lowest state in the main cell was tested by our DFT code's search for lower electronic states. A charged cell is corrected to a lone defect by our own form of the dielectric-slab correction (after Komsa and others, Phys. Rev. X 4, 031044), with r²SCAN+rVV10's static polarisabilities and the far atoms' potentials.", "lab_check_and_known_error": "This kind missed its lab check for levels, sites and ionisation energies, and passed it for the type of doping. The levels were measured by tunnelling in Mo and W dichalcogenides on substrates, while these sheets are free, and are themselves uncertain by 0.1 to 0.35 eV. With spin–orbit shifts added, HSE06's one-electron levels missed 21 measured depths by 0.30 eV on average (14% of the gap, against a mark of 10%), mostly by being shallower, and ordered 87% of clearly different pairs rightly. Its charge transition levels missed 12 by 0.29 eV (15%), the screened hybrid's by 0.27 (14%), and both ordered only 55% rightly. HSE06 had the measured type of doping in 24 of 26 cases, and the site, shape or spin in 10 of 14, some of them measured on thicker crystals, and two hosts' ionisation energies missed by 3% on average. Before doubtful measurements were set aside those were 25 of 29, 10 of 15 and, for three hosts, 6%. No formation energy was checked against a measurement. In r²SCAN+rVV10, and mostly in Mo and W dichalcogenides, a cell about twice as large moved formation energies and levels by 0.02 eV on average (under 1% of the mean energy or gap), though a shallow carrier's can move by 0.2. In that functional VASP repeated 49 formation energies to 0.02 eV on average (0.7% of their mean size), and 99 levels to under 0.01 eV (0.3% of the gap). In 59 cases from across this kind, a search with three times the starts found an HSE06 state that was over 0.1 eV lower (4% of a typical gap) at 10 of 195 charges, by up to 0.85 eV, though at none in a Mo or W dichalcogenide.", "definitions": "A defect counts as named while its guests stay near their sites and no other atom leaves its own by most of a bond. Other defects of the same atoms, such as swaps, weren't searched in full. Charge transition levels are thermodynamic, between the lowest shapes and spins found at each charge, and include the weakly screened energy of charging a sheet in vacuum. Of the band gaps, only the screened hybrid's and G₀W₀'s have that energy too, so a level just beyond another method's edge (a negative depth) can be inside a free sheet's gap. The screened hybrid's depths can be a few tenths of an eV too large, as its gap is mostly wider than G₀W₀'s and lacks spin–orbit coupling. A substrate or a dielectric would narrow the gap, and make donors and acceptors shallower. A carrier spreads over the cell if its mean weight on the outer half of the atoms is over 60% of that on all. A charge that is only such a carrier isn't counted, and a method that doesn't hold a charge has no value for its levels. A defect that is positive at mid-gap acts as a donor, and one that is negative as an acceptor, while a neutral one may still be a deep trap. There two charges are given where a level lies within 0.1 eV, and a neutral defect's spread carrier counts as given up. The screening length is 2π times the in-plane polarisability. One-electron levels are Kohn–Sham eigenvalues above that method's valence band, aligned by the far atoms with no charge correction. They're among the ten bands on either side of the last filled one, less those that spread over the cell. Without spin or spin–orbit coupling each holds two electrons. HSE06's solid reservoirs have r²SCAN+rVV10's cells, which are scaled to its own minimum unless they hold layers, chains or molecules. In a limit that is rich in one of the host's elements, the monolayer sets the other's, and no further compound is considered. A method in which the monolayer is unstable against its elements has no such limits. Heights count from the bent sheet, and nearest atoms are in Å from the defect's middle, with z along the normal. Moments are Hirshfeld's. A small v is a vacancy.", "notes": ["In HSE06 and r²SCAN+rVV10 neutral Hf_ad is metastable, since the same atoms are lower as another defect, which is described at the end. No barrier between them was calculated, and no other neutral value is of that form.", "In HSE06 the level to the charge -2 lies well inside the conduction band, and isn't listed.", "In the screened hybrid the charge -1 is stable over less than 0.15 eV, which is within the method's error."], "host_values": {"vacuum": "Energies count from the mean of the two faces' vacuum levels. In HSE06 that of the S face, at positive z, lies 0.78 eV above the Se face's.", "lattice_constants_Å": {"HSE06": [3.215], "r²SCAN+rVV10": [3.237], "rev-vdW-DF2": [3.236]}, "bonds_in_HSE06_Å": {"Mo–S": [2.4], "Mo–Se": [2.5]}, "band_gap_eV": {"HSE06": 2.1, "screened hybrid": 2.59, "r²SCAN+rVV10": 1.67, "rev-vdW-DF2": 1.61, "r²SCAN+rVV10 with spin–orbit coupling": 1.6, "G₀W₀ from r²SCAN, on HSE06's structure": 2.33}, "valence_band_from_the_vacuum_eV": {"HSE06": -6.07, "screened hybrid": -6.33, "r²SCAN+rVV10": -5.88, "rev-vdW-DF2": -5.86, "r²SCAN+rVV10 with spin–orbit coupling": -5.82}, "static_screening_length_in_r²SCAN+rVV10_Å": 46.3, "formation_energy_eV_per_formula_unit": {"HSE06": -2.58, "r²SCAN+rVV10": -2.38, "rev-vdW-DF2": -2.23}}, "formation_energy_when_neutral_eV": {"caution": "Some of these results are doubtful; see the notes after them.", "from hcp Hf": {"HSE06": 4.38, "r²SCAN+rVV10": 4.2, "rev-vdW-DF2": 4.12}, "notes_on_the_results": {"caution": ["At the charge 0 the same atoms were 2.5 eV lower as another defect, in HSE06, which isn't counted."]}}, "energy_released_as_the_free_neutral_atom_joins_the_sheet_eV": {"HSE06": 1.73, "r²SCAN+rVV10": 2.49, "rev-vdW-DF2": 2.36}, "charge_with_the_Fermi_level_at_mid_gap": {"HSE06": "+1 or 0", "screened hybrid": "+1 or 0", "r²SCAN+rVV10": "0", "rev-vdW-DF2": "0"}, "charges_stable_within_the_gap": {"HSE06": [1, 0], "screened hybrid": [1, 0, -1]}, "charge_transition_levels": [{"transition": "(+2/+1)", "caution": "Some of these results are doubtful; see the notes after them.", "from_the_vacuum_eV": {"HSE06": -6.31, "screened hybrid": -6.37, "r²SCAN+rVV10": -6.39, "rev-vdW-DF2": -6.41, "r²SCAN+rVV10 with spin–orbit coupling": -6.39}, "above_the_valence_band_eV": {"HSE06": -0.24, "screened hybrid": -0.04, "r²SCAN+rVV10": -0.51, "rev-vdW-DF2": -0.54, "r²SCAN+rVV10 with spin–orbit coupling": -0.57}, "below_the_conduction_band_eV": {"HSE06": 2.35, "screened hybrid": 2.63, "r²SCAN+rVV10": 2.18, "rev-vdW-DF2": 2.16, "r²SCAN+rVV10 with spin–orbit coupling": 2.17}, "notes_on_the_results": {"caution": ["At the charge +2 the same atoms were 1.5 eV lower as another defect, in HSE06, which isn't counted. At the charge +1 the same atoms were 2.0 eV lower as another defect, in HSE06, which isn't counted."]}}, {"transition": "(+1/0)", "caution": "Some of these results are doubtful; see the notes after them.", "from_the_vacuum_eV": {"HSE06": -5.09, "screened hybrid": -5.06, "r²SCAN+rVV10": -5.24, "rev-vdW-DF2": -5.43, "r²SCAN+rVV10 with spin–orbit coupling": -5.27}, "above_the_valence_band_eV": {"HSE06": 0.98, "screened hybrid": 1.27, "r²SCAN+rVV10": 0.64, "rev-vdW-DF2": 0.44, "r²SCAN+rVV10 with spin–orbit coupling": 0.55}, "below_the_conduction_band_eV": {"HSE06": 1.12, "screened hybrid": 1.32, "r²SCAN+rVV10": 1.03, "rev-vdW-DF2": 1.18, "r²SCAN+rVV10 with spin–orbit coupling": 1.05}, "notes_on_the_results": {"caution": ["At the charge +1 the same atoms were 2.0 eV lower as another defect, in HSE06, which isn't counted. At the charge 0 the same atoms were 2.5 eV lower as another defect, in HSE06, which isn't counted."]}}, {"transition": "(0/-1)", "caution": "Some of these results are doubtful; see the notes after them.", "from_the_vacuum_eV": {"HSE06": -3.72, "screened hybrid": -3.86, "r²SCAN+rVV10": -3.81, "rev-vdW-DF2": -3.83, "r²SCAN+rVV10 with spin–orbit coupling": -3.79}, "above_the_valence_band_eV": {"HSE06": 2.35, "screened hybrid": 2.48, "r²SCAN+rVV10": 2.07, "rev-vdW-DF2": 2.03, "r²SCAN+rVV10 with spin–orbit coupling": 2.03}, "below_the_conduction_band_eV": {"HSE06": -0.24, "screened hybrid": 0.11, "r²SCAN+rVV10": -0.4, "rev-vdW-DF2": -0.42, "r²SCAN+rVV10 with spin–orbit coupling": -0.43}, "notes_on_the_results": {"caution": ["At the charge 0 the same atoms were 2.5 eV lower as another defect, in HSE06, which isn't counted. At the charge -1 the same atoms were 3.4 eV lower as another defect, in HSE06, which isn't counted."]}}], "agreement_of_the_methods": "HSE06, r²SCAN+rVV10 and rev-vdW-DF2 agree on the sign of the formation energy from the elements, and span 0.26 eV, or 6% of the largest. HSE06, screened hybrid, r²SCAN+rVV10 and rev-vdW-DF2 agree on its charge at mid-gap, though a level lies close to there. From the vacuum, the 4 functionals' (+2/+1) levels span 0.10 eV, or 5% of HSE06's gap. From the vacuum, the 4 functionals' (+1/0) levels span 0.37 eV, or 18% of HSE06's gap. From the vacuum, the 4 functionals' (0/-1) levels span 0.14 eV, or 7% of HSE06's gap.", "states": [{"charge": 2, "method": "HSE06", "net_spin_μB": 2, "structure": "One Hf lies 1.67 Å beyond the sheet's outer plane of atoms, in line with a site of Mo along the normal, with 3 Se at 2.55 Å and 1 Mo at 3.32 Å.", "largest_moments_μB": ["Hf 1.44", "Mo 0.07", "Se 0.05", "Mo 0.05", "Mo 0.05", "Mo 0.05", "Se 0.05"], "Bader_charges_e": ["Hf +1.45"], "one_electron_levels_in_the_gap_eV": {"HSE06": ["0.17 (×2): up, filled, 50% on Hf, 28% on Mo, 15% on Se, 7% on S", "1.10: up, empty, 45% on Hf, 27% on Mo, 22% on Se, 6% on S", "1.61 (×2): up, empty, 38% on Mo, 31% on Hf, 25% on Se, 6% on S", "1.96: up, empty, 67% on Mo, 15% on Hf, 10% on Se, 8% on S", "2.09: up, empty, 53% on Hf, 28% on Mo, 13% on Se, 6% on S", "1.55: down, empty, 37% on Mo, 34% on Hf, 21% on Se, 8% on S", "1.81 (×2): down, empty, 43% on Mo, 29% on Se, 20% on Hf, 8% on S", "1.88 (×2): down, empty, 46% on Mo, 23% on Se, 22% on Hf, 9% on S"], "r²SCAN+rVV10 with spin–orbit coupling": ["0.08: filled", "0.19: filled", "0.64: empty", "1.06 (×2): empty", "1.17: empty", "1.21: empty", "1.25: empty", "1.32: empty", "1.38: empty"]}, "charge_correction_eV": 3.51, "nearest_atoms": ["Hf 0.00 0.00 -3.31", "Se -1.67 -0.96 -1.65", "Se 1.67 -0.96 -1.65", "Se 0.00 1.93 -1.65", "Mo 0.00 0.00 0.01"], "next_states_found": [{"higher_by_eV": {"HSE06": 0.31}, "net_spin_μB": 2, "structure": "One Hf lies 1.22 Å beyond the sheet's outer plane of atoms, in a hollow, with 3 Se at 2.40 Å and 3 Mo at 3.38 Å. The sheet bends by 0.2 Å across the cell."}]}, {"charge": 1, "method": "HSE06", "net_spin_μB": 3, "structure": "One Hf lies 1.80 Å beyond the sheet's outer plane of atoms, in line with a site of Mo along the normal, with 3 Se at 2.62 Å and 1 Mo at 3.44 Å.", "largest_moments_μB": ["Hf 1.97", "Mo 0.10", "Mo 0.10", "Mo 0.10", "Mo 0.10", "Mo 0.10", "Mo 0.10"], "Bader_charges_e": ["Hf +1.08"], "one_electron_levels_in_the_gap_eV": {"HSE06": ["0.58 (×2): up, filled, 59% on Hf, 21% on Mo, 15% on Se, 5% on S", "0.74: up, filled, 54% on Hf, 22% on Mo, 20% on Se", "1.91 (×2): up, empty, 40% on Mo, 27% on Hf, 26% on Se, 7% on S", "1.86: down, empty, 46% on Mo, 23% on Hf, 22% on Se, 9% on S"], "r²SCAN+rVV10 with spin–orbit coupling": ["0.41: filled", "0.52 (×2): filled", "1.32: empty", "1.35: empty", "1.43: empty", "1.53: empty", "1.58 (×2): empty"]}, "charge_correction_eV": 0.88, "nearest_atoms": ["Hf 0.00 0.00 -3.45", "Se -1.67 -0.96 -1.66", "Se 0.00 1.92 -1.66", "Se 1.67 -0.96 -1.66", "Mo 0.00 0.00 -0.01"], "next_states_found": [{"higher_by_eV": {"HSE06": 0.2}, "net_spin_μB": 1, "structure": "One Hf lies 1.84 Å beyond the sheet's outer plane of atoms, in line with a site of Mo along the normal, with 3 Se at 2.63 and 2.66 (×2) Å and 1 Mo at 3.46 Å."}]}, {"charge": 0, "method": "HSE06", "net_spin_μB": 0, "structure": "One Se lies 0.71 Å outwards and 0.82 Å sideways from a site of Se, with 1 Hf at 2.45 Å, 2 Mo at 2.71 and 2.78 Å and 1 Se at 2.78 Å. From it, that site's other neighbours are 1 Mo at 3.83 Å. One Se lies 0.71 Å outwards and 0.82 Å sideways from a site of Se, with 1 Hf at 2.45 Å, 2 Mo at 2.71 and 2.78 Å and 1 Se at 2.78 Å. From it, that site's other neighbours are 1 Mo at 3.83 Å. One Hf lies 0.31 Å beyond the sheet's outer plane of atoms, in a hollow, with 4 Se at 2.45 (×2), 2.64 and 2.79 Å and 5 Mo at 2.52, 3.10 (×2) and 3.89 (×2) Å. Those two sites are 3.22 Å apart, in one plane of atoms. The sheet bends by 0.2 Å across the cell.", "Bader_charges_e": ["Se -0.76", "Se -0.76", "Hf +1.58"], "one_electron_levels_in_the_gap_eV": {"HSE06": ["0.00: filled, 59% on Mo, 26% on S, 12% on Se", "0.38: filled, 64% on Mo, 15% on S, 15% on Se, 6% on Hf", "0.44: filled, 60% on Mo, 22% on S, 11% on Se, 8% on Hf", "1.94: empty, 51% on Mo, 29% on Se, 10% on Hf, 10% on S"], "r²SCAN+rVV10 with spin–orbit coupling": ["0.31 (×2): filled", "0.41 (×2): filled", "1.39 (×2): empty"]}, "nearest_atoms": ["Se -1.12 2.12 -2.40", "Se 1.28 -2.03 -2.40", "Hf -0.15 -0.09 -2.00", "Mo 2.32 -0.65 -0.22", "Mo 0.60 2.33 -0.22", "Mo -2.51 2.34 -0.08", "Mo 0.77 -3.34 -0.08", "Mo -0.89 -0.51 0.37", "Se -2.41 -1.39 -1.53", "Se -2.64 4.32 -1.61", "Se 2.42 -4.44 -1.61", "Se 2.26 1.30 -1.91", "Se 0.70 4.29 -1.74", "Se 4.07 -1.53 -1.74", "S -0.88 1.50 1.48", "S 0.86 -1.51 1.48", "Se -4.17 1.36 -1.66", "Se -0.91 -4.29 -1.66", "Mo -0.91 5.11 0.02", "Mo 3.97 -3.34 0.02"], "next_states_found": [{"higher_by_eV": {"HSE06": 0.26}, "net_spin_μB": 4, "structure": "One Hf lies 1.71 Å beyond the sheet's outer plane of atoms, in line with a site of Mo along the normal, with 3 Se at 2.53 (×2) and 2.60 Å and 1 Mo at 3.35 Å."}, {"higher_by_eV": {"HSE06": 0.31}, "net_spin_μB": 2, "structure": "One Hf lies 1.86 Å beyond the sheet's outer plane of atoms, in line with a site of Mo along the normal, with 3 Se at 2.63 Å and 1 Mo at 3.46 Å."}]}, {"charge": -1, "method": "HSE06", "net_spin_μB": 5, "structure": "One Hf lies 1.64 Å beyond the sheet's outer plane of atoms, in line with a site of Mo along the normal, with 3 Se at 2.51 Å and 1 Mo at 3.33 Å.", "largest_moments_μB": ["Hf 1.93", "Mo 1.05", "Mo 0.20", "Mo 0.20", "Mo 0.20", "Mo 0.20", "Mo 0.20"], "Bader_charges_e": ["Hf +1.02"], "one_electron_levels_in_the_gap_eV": {"HSE06": ["1.09: up, filled, 52% on Hf, 25% on Mo, 18% on Se, 5% on S", "1.19 (×2): up, filled, 36% on Hf, 34% on Mo, 24% on Se, 7% on S", "1.37 (×2): up, filled, 45% on Mo, 24% on Hf, 23% on Se, 8% on S", "0.05: down, filled, 57% on Mo, 34% on S, 8% on Se"], "r²SCAN+rVV10 with spin–orbit coupling": ["0.03: filled", "0.83: filled", "1.03: filled", "1.11: filled", "1.19: filled", "1.26: filled"]}, "charge_correction_eV": 0.74, "nearest_atoms": ["Hf 0.00 0.00 -3.31", "Se 0.00 1.99 -1.78", "Se 1.72 -0.99 -1.78", "Se -1.72 -0.99 -1.78", "Mo 0.00 0.00 0.02"], "next_states_found": [{"higher_by_eV": {"HSE06": 0.14}, "net_spin_μB": 3, "structure": "One Hf lies 1.74 Å beyond the sheet's outer plane of atoms, in line with a site of Mo along the normal, with 3 Se at 2.51 (×2) and 2.62 Å and 1 Mo at 3.36 Å."}, {"higher_by_eV": {"HSE06": 0.18}, "net_spin_μB": 1, "structure": "One Hf lies 1.70 Å beyond the sheet's outer plane of atoms, in line with a site of Mo along the normal, with 3 Se at 2.51 (×2) and 2.55 Å and 1 Mo at 3.27 Å. Its moments are opposed (a broken-symmetry state), so this isn't a true gap between multiplets."}]}], "lowest_neutral_shapes_of_the_search": [{"method": "r²SCAN+rVV10, roughly, in the small cell", "above_the_lowest_eV": 0.0, "net_spin_μB": 0, "structure": "One Se lies 0.71 Å outwards and 0.79 Å sideways from a site of Se, with 1 Hf at 2.44 Å, 2 Mo at 2.74 and 2.81 Å and 1 Se at 2.75 Å. From it, that site's other neighbours are 1 Mo at 3.86 Å. One Se lies 0.70 Å outwards and 0.79 Å sideways from a site of Se, with 1 Hf at 2.44 Å, 2 Mo at 2.73 and 2.80 Å and 1 Se at 2.75 Å. From it, that site's other neighbours are 1 Mo at 3.85 Å. One Hf lies 0.28 Å beyond the sheet's outer plane of atoms, in a hollow, with 4 Se at 2.44 (×2), 2.64 and 2.80 Å and 5 Mo at 2.53, 3.09 (×2) and 3.88 (×2) Å. Those two sites are 3.23 Å apart, in one plane of atoms."}, {"method": "r²SCAN+rVV10, roughly, in the small cell", "above_the_lowest_eV": 0.16, "net_spin_μB": 4, "structure": "One Hf lies 1.70 Å beyond the sheet's outer plane of atoms, in line with a site of Mo along the normal, with 3 Se at 2.53 (×2) and 2.60 Å and 1 Mo at 3.36 Å."}, {"method": "r²SCAN+rVV10, roughly, in the small cell", "above_the_lowest_eV": 0.44, "net_spin_μB": 2, "structure": "One Hf lies 1.35 Å beyond the sheet's outer plane of atoms, in a hollow, with 3 Se at 2.42 (×2) and 2.44 Å and 3 Mo at 3.47, 3.51 and 3.53 Å."}, {"method": "r²SCAN+rVV10, roughly, in the small cell", "above_the_lowest_eV": 0.83, "net_spin_μB": 4, "structure": "One Hf lies 2.04 Å beyond the sheet's outer plane of atoms, in a hollow, with 3 Se at 2.68 and 2.75 (×2) Å."}], "the_same_neutral_atoms_as_another_defect": {"lower_by_eV": {"HSE06": 2.5, "r²SCAN+rVV10": 2.3}, "method": "HSE06", "net_spin_μB": 0, "structure": "One Se lies 2.77 Å beyond the sheet's outer plane of atoms, leaning from its nearest atom, with 1 Hf at 2.36 Å. One Hf lies 0.54 Å outwards and 0.46 Å sideways from a site of Se, with 6 Se at 2.36, 2.78, 2.80, 3.17, 3.24 and 3.53 Å and 4 Mo at 2.86, 2.88, 3.16 and 3.92 Å."}, "run_times": ["r²SCAN+rVV10 single point in our DFT code (48 atoms): 18 s on 4 vCPUs (AMD EPYC).", "r²SCAN+rVV10 rough relaxations of the search, up to eight in turn, in our DFT code, 22 runs (49 atoms): 269 to 7,606 s each on 4 vCPUs (AMD EPYC 9755).", "relaxations with a learned potential, and not DFT (49 atoms): 10 s on one shared H100.", "r²SCAN+rVV10 single point in our DFT code, 7 runs (108 to 109 atoms): 32 to 198 s each on 16 vCPUs (AMD EPYC, AMD EPYC 9755).", "r²SCAN+rVV10 relaxation in our DFT code, 17 runs (109 atoms): 139 to 614 s each on 16 vCPUs (AMD EPYC 9755).", "HSE06 single point in our DFT code (108 atoms): 18 s on one H200.", "HSE06 relaxation in our DFT code, 18 runs (109 atoms): 16 to 62 s each on one H100.", "r²SCAN+rVV10 search for a lower electronic state in our DFT code, 8 runs (109 atoms): 336 to 743 s each on 16 vCPUs (AMD EPYC 9755, Intel Xeon 6975P-C).", "HSE06 search for a lower electronic state in our DFT code, 7 runs (109 atoms): 39 to 58 s each on one H100.", "screened hybrid single point in our DFT code (108 atoms): 24 s on one H200.", "screened hybrid single point with a search for a lower electronic state in our DFT code, 5 runs (109 atoms): 46 to 109 s each on one H100.", "rev-vdW-DF2 single point in our DFT code (108 atoms): 30 s on 16 vCPUs (AMD EPYC).", "rev-vdW-DF2 relaxation with a search for a lower electronic state in our DFT code, 5 runs (109 atoms): 144 to 437 s each on 16 vCPUs (AMD EPYC 9755).", "r²SCAN+rVV10 spin–orbit single point in our DFT code (108 atoms): 14 s on one H200.", "r²SCAN+rVV10 spin–orbit single point with a search for a lower electronic state in our DFT code, 5 runs (109 atoms): 20 to 58 s each on one H100."]}